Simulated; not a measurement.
{"formula": "C5H12MnN2O9", "space_group": "P-1", "property": "band gap and magnetic moments under pressure", "method": {"name": "r²SCAN+U+rVV10 (U = 1.7 eV on Mn), from cells of slightly less and more volume with the shape and atoms relaxed, at 0 K", "program": "dft", "known_error": "In our tests of r²SCAN on nine mostly stiff crystals without moments, the gap's dE/d ln V was on average 1.0 eV from the measured one and its dE/dP 7 meV per GPa, though a soft crystal's error per GPa can be many times that, and those tests say nothing of a magnet's slopes."}, "notes": ["Its molecules, chains or layers are only weakly bound to one another, so the modulus, and any slope per GPa, is rough.", "The remaining notes are on the crystal's structure and ground state.", "In our tests on oxides of divalent Mn or Ni, the gap in r²SCAN with a U was mostly too narrow, by up to 1.8 eV.", "r²SCAN+U+rVV10 can choose the wrong magnetic order, or give one to a crystal that really has none."], "caution": "Some of these results are doubtful; see the notes after them.", "values": {"gap_slope_with_pressure_meV_per_GPa": null, "gap_slope_with_log_volume_eV": null, "least_direct_gap_slope_with_log_volume_eV": 3.71, "log_moment_slope_with_log_volume": 0.0, "hydrostatic_bulk_modulus_GPa": 19.5}, "structure": {"cell": {"a": 7.214, "b": 7.044, "c": 11.92, "alpha": 104.99, "beta": 92.92, "gamma": 112.78}, "sites": [["N", "2i", 0.2004, 0.2746, 0.6711], ["N", "2i", 0.2369, 0.3182, 0.5712], ["H", "2i", 0.0762, 0.7269, 0.8138], ["H", "2i", 0.1478, 0.6848, 0.9294], ["H", "2i", 0.2621, 0.8564, 0.4535], ["H", "2i", 0.2437, 0.4262, 0.9364], ["H", "2i", 0.3229, 0.2937, 0.729], ["H", "2i", 0.3453, 0.5861, 0.0615], ["H", "2i", 0.3502, 0.0991, 0.1281], ["H", "2i", 0.3297, 0.5198, 0.2403], ["H", "2i", 0.3258, 0.7714, 0.6172], ["H", "2i", 0.3752, 0.7514, 0.2344], ["H", "2i", 0.4523, 0.2645, 0.0556], ["H", "2i", 0.4363, 0.1096, 0.3475], ["Mn", "1a", 0, 0, 0], ["Mn", "1h", 0.5, 0.5, 0.5], ["C", "2i", -0.0013, 0.1999, 0.6765], ["C", "2i", 0.0557, 0.2719, 0.5091], ["C", "2i", 0.0569, 0.3081, 0.3914], ["C", "2i", 0.0795, 0.8651, 0.2215], ["C", "2i", 0.1006, 0.8046, 0.4276], ["O", "2i", 0.0496, 0.1517, 0.8602], ["O", "2i", 0.0475, 0.7231, 0.8934], ["O", "2i", 0.1096, 0.7423, 0.6717], ["O", "2i", 0.231, 0.3879, 0.3624], ["O", "2i", 0.2697, 0.9343, 0.223], ["O", "2i", 0.3181, 0.5796, 0.9785], ["O", "2i", 0.3232, 0.1726, 0.0744], ["O", "2i", 0.4229, 0.6364, 0.2137], ["O", "2i", 0.4544, 0.7882, 0.5865]], "relaxed_in": "r²SCAN+U+rVV10 (U = 1.7 eV on Mn)", "starting_structure": "a measured one from the Crystallography Open Database"}, "ground_state": {"method": "r²SCAN+U+rVV10", "program": "dft", "energy_above_hull_meV_per_atom": 111, "band_gap_eV": 2.55, "magnetic_order": "ferrimagnetic", "kind_of_order_is_decided_in_this_method": false}, "notes_on_the_results": {"notes": ["With 2% less and more volume (steps of 0.02 in ln V), and the shape and atoms relaxed, in the same magnetic order, the pressure changes by +0.39 and −0.39 GPa, which is a bulk modulus of 19.5 GPa. Each 1% of volume changes a by 0.31%, b by 0.68% and c by 0.10%, and the angles too.", "The r²SCAN+U+rVV10 gap changes by −56 meV when squeezed and by +43 meV when stretched. Those make no single slope. The squeezed side alone gives a dE/d ln V of 2.79 eV and the stretched side 2.14, and neither counts as a result.", "The least direct gap changes by −71 meV when squeezed and by +77 meV when stretched, so its dE/d ln V is 3.71 eV and its dE/dP is −190.7 meV per GPa.", "The integral of the spin density's size, which is 0.17 μB per atom, changes by 0.00% when squeezed and by 0.00% when stretched, so d ln m/d ln V is 0.00.", "The remaining notes are on the crystal's structure and ground state.", "Its volume ends 7% smaller than in the measured structure from which it began. The calculation leaves out thermal and zero-point expansion.", "The magnetic order is undecided, since the lowest states are too close to rank with confidence. Its opposed Mn moments are equal, as in an antiferromagnet, and it counts as ferrimagnetic only because no symmetry relates their sites."]}, "run_times": {"this_property": ["r²SCAN+U+rVV10 relaxation in a fixed cell, 11 runs (58 atoms, 90 k-points, spin-polarised): from 64 s (1 step) to 3.1 min (7 steps) on 16 vCPUs (AMD EPYC), summing to 27 min.", "r²SCAN+U+rVV10 single point with band energies, 3 runs (58 atoms, 90 k-points, bands at 38 k-points, spin-polarised): 49 to 62 s each on 16 vCPUs (AMD EPYC), summing to 2.8 min.", "Together these used 7.9 vCPU-hours."]}}